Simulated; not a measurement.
{"formula": "Sr2YBiO6", "space_group": "R-3", "property": "elastic stiffness", "method": {"name": "r²SCAN, from the stresses under small strains with the atoms relaxed, at 0 K", "program": "dft", "known_error": "In our tests of r²SCAN on semiconductors and insulators without moments, the bulk modulus was typically 6% from the measured one (167 crystals), and the shear modulus 4%, mostly too high (57)."}, "notes": ["The values leave out spin–orbit coupling.", "The remaining notes are on the crystal's structure and ground state.", "The gap in r²SCAN is typically 20 to 30% too narrow, by our tests."], "caution": "Some of these results are doubtful; see the notes after them.", "values": {"bulk_modulus_GPa": null, "shear_modulus_GPa": null, "young_modulus_GPa": null, "poisson_ratio": null, "elastically_stable": null, "elastic_constants_GPa": null, "density_g_per_cm3": 6.32}, "structure": {"cell": {"a": 5.992, "c": 14.419}, "sites": [["Sr", "6c", 0, 0, 0.2566], ["Y", "3a", 0, 0, 0], ["Bi", "3b", 0, 0, 0.5], ["O", "18f", 0.0164, 0.426, 0.2501]], "relaxed_in": "r²SCAN", "starting_structure": "a calculated one from the Open Quantum Materials Database"}, "ground_state": {"method": "r²SCAN", "program": "dft", "energy_above_hull_meV_per_atom": 16, "magnetic_order": "none"}, "notes_on_the_results": {"notes": ["A strain of about 1% moves atoms by up to 0.37 Å, too far for the stresses to be taken as linear in it, so there are no reliable elastic constants. The crystal is very soft along that motion, or unstable. Atoms of the site O move furthest, one of them roughly along [011], under the strain ε₁ = −1% (x along a and y in the plane of a and b).", "A linear fit to the stresses all the same gives, in GPa, C₁₁ = 143, C₁₂ = 83.3, C₁₃ = 102, C₃₃ = 183, C₄₄ = 26.8, C₁₄ = −11.6, C₁₅ = 30.0 (atoms relaxed under strains of about 1%, x along a and y in the plane of a and b). By those the crystal would be mechanically unstable, but such a fit can't show that it is. These numbers may be far off, and don't count as results.", "The remaining notes are on the crystal's structure and ground state.", "The crystal lies 16 meV per atom above another structure of this formula, one built by analogy with a form of Sr₂DyBiO₆, in space group P2_1/c."]}, "run_times": {"this_property": ["r²SCAN relaxation in a fixed cell for the elastic constants, 4 runs (10 atoms, 5×5×5 k-mesh): from 13 s (5 steps) to 22 s (6 steps) on 16 vCPUs, summing to 66 s."]}}